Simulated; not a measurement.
{"formula": "Ba2In5Al3", "space_group": "P-4m2", "property": "relaxed structure and formation energy", "method": {"name": "r²SCAN", "program": "dft", "known_error": "On alloys and other crystals with few anions or none in our tests, it missed measured formation enthalpies by 0.05 eV per atom and volumes by 1.5% on average. Its competing phases and elements may have used any of our builds. Put on one zero, their energies agreed within 0.13 meV per atom in nine of ten, but about one magnetic run in fifty ended in another state."}, "notes": ["A learned potential took the relaxation's first steps, and DFT finished it. No distortion of lower symmetry was looked for, except any that an order of spins or orbitals brings, so the crystal may be unstable against one.", "The hull is built from a list of measured and predicted phases of these elements, in the same method. Most of those were relaxed by a learned potential and then loosely by DFT, which in a few left the potential's cell as it was.", "The states at the Fermi level are averaged over about 0.1 eV.", "A label such as In1 counts that element's sites, in the structure's order.", "The formation energy is relative to bcc Ba, tetragonal In and fcc Al.", "Our list of phases has no other structure of this formula, so none was compared."], "structure": {"cell": {"a": 4.846, "c": 11.741}, "sites": [["Ba", "2g", 0, 0.5, 0.2607], ["In", "1a", 0, 0, 0], ["In", "1b", 0.5, 0.5, 0], ["In", "1c", 0.5, 0.5, 0.5], ["In", "2g", 0, 0.5, 0.8539], ["Al", "1d", 0, 0, 0.5], ["Al", "2g", 0, 0.5, 0.6209]], "relaxed_in": "r²SCAN", "before_relaxation": {"source": "a calculated one from the Alexandria database", "space_group": "P-4m2", "cell": {"a": 4.859, "c": 11.894}, "sites": [["Ba", "2g", 0, 0.5, 0.2625], ["In", "1a", 0, 0, 0], ["In", "1b", 0.5, 0.5, 0], ["In", "1c", 0.5, 0.5, 0.5], ["In", "2g", 0, 0.5, 0.8519], ["Al", "1d", 0, 0, 0.5], ["Al", "2g", 0, 0.5, 0.6198]]}}, "values": {"formation_energy_eV_per_atom": -0.411, "energy_above_hull_meV_per_atom": 15, "cohesive_energy_eV_per_atom": 3.1, "band_gap_eV": 0.0, "states_at_fermi_level_per_eV_per_atom": 0.21, "unenhanced_sommerfeld_coefficient_mJ_per_K2_per_mol_of_atoms": 0.5, "density_g_per_cm3": 5.6, "volume_Å3_per_atom": 27.57, "magnetic_order": "none", "dimensions_of_bonding": 3, "is_polar": false, "nearest_neighbours_Å": {"In–Al": 2.74, "Al–Al": 2.81, "In–In": 2.97, "Ba–In": 3.68}, "neighbours": {"Ba": "10 In (4 at 3.68, 2 at 3.71 and 4 at 3.90 Å) and 6 Al (4 at 3.70 and 2 at 3.71 Å)", "In1 and In2": "8 In (4 at 2.97 and 4 at 3.43 Å) and 4 Ba at 3.90 Å [distorted cuboctahedron]", "In3": "8 Al (4 at 2.81 and 4 at 3.43 Å) and 4 Ba at 3.71 Å", "In4": "1 Al at 2.74 Å, 4 In at 2.97 Å and 4 Ba at 3.68 Å", "Al1": "4 Al at 2.81 Å, 4 In at 3.43 Å and 4 Ba at 3.71 Å [distorted cuboctahedron]", "Al2": "3 In (1 at 2.74 and 2 at 2.81 Å), 2 Al at 2.81 Å and 4 Ba at 3.70 Å"}, "lowest_mixture_of_other_formulas": [{"formula": "BaIn4", "space_group": "I4/mmm", "share_of_atoms": 0.625, "formation_energy_eV_per_atom": -0.513, "structure_is_from": "the Materials Project"}, {"formula": "BaAl4", "space_group": "I4/mmm", "share_of_atoms": 0.375, "formation_energy_eV_per_atom": -0.28, "structure_is_from": "the Materials Project"}], "energy_above_that_mixture_meV_per_atom": 15}, "notes_on_the_results": {"notes": ["The relaxed crystal is itself among the listed phases, one from Alexandria.", "No moments survive from a start with parallel spins.", "It has no gap, as the valence and conduction bands overlap, by at least 0.69 eV."]}, "run_times": {"relaxation_and_ground_state": ["The learned potential PET-MAD, first guess at the structure, which DFT may not use (10 atoms): 14 s on 4 vCPUs (AMD EPYC).", "r²SCAN single point, 4 runs (10 atoms): from 8 s (147 k-points, light settings) to 19 s (294 k-points) on 4 vCPUs (AMD EPYC), summing to 53 s.", "r²SCAN relaxation (10 atoms, 128 k-points, 5 steps): 27 s on 4 vCPUs (AMD EPYC).", "r²SCAN relaxation (10 atoms, 294 k-points, 5 steps): 12 s on 16 vCPUs (AMD EPYC).", "r²SCAN single point with band energies, 2 runs (10 atoms, 192 k-points): 11 s (bands at 104 k-points) and 18 s (bands at 273 k-points) on 16 vCPUs (AMD EPYC).", "r²SCAN single point with band energies, 2 runs (10 atoms, 192 k-points): 20 s (bands at 21 k-points) and 25 s (bands at 45 k-points) on 4 vCPUs (AMD EPYC).", "Together these used 20 vCPU-minutes."]}}